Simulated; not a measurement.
{"formula": "La4IrPtI2", "space_group": "P2/m", "property": "optical response and colour of a metal", "method": {"name": "r²SCAN+rVV10", "program": "dft", "known_error": "In our tests on 21 metals, its reflectance near 633 nm missed the measured one by 4 percentage points in the median, but by 19 to 28 in copper, TiN and AuAl₂, and in an earlier test by 38 in VN."}, "notes": ["The spectrum is that of independent particles, without local fields or spin–orbit coupling. The free electrons' damping isn't calculated, but taken as 0.1 eV. The transitions between bands are smeared by 0.1 eV, and their lifetimes, which would smooth peaks and dips, are left out.", "A reflectance is a flat surface's at normal incidence, and the colour is that of its mirror reflection in daylight. They and ε are means over polarisations. The film is free-standing and has that mean ε, and the sunlight is AM1.5G. The sphere is far smaller than the wavelength, and a value for a range is a mean over photon energy. The dip is the lowest clear local minimum from 390 to 750 nm, and its place is only rough.", "r²SCAN+rVV10 misplaces the f levels of La, so the transitions from or to them are unreliable.", "The lowest plasmon is taken as the first energy at which ε₁ rises through zero with an ε₂ under 2, or under 5 if that zero is sharp. The strongest peak of energy loss can lie far higher. Over 8 eV ε₁ often grazes zero, so the plasmon can be many eV wide, and another zero could have counted. Its energy hasn't been tested against measurement."], "values": {"unscreened_plasma_energy_of_free_electrons_eV": 2.49, "least_unscreened_plasma_energy_over_polarisations_eV": 1.2, "polarisation_of_plasmon_and_onset": "in the direction in which the crystal conducts best", "lowest_plasmon_eV": 9.87, "interband_onset_eV": null, "reflectance_percent": {"450 nm": 26, "550 nm": 27, "633 nm": 38, "650 nm": 41}, "permittivity_at_633_nm": {"ε1": 0.55, "ε2": 8.3}, "dip_in_reflectance": {"wavelength_nm": 480, "reflectance_percent": 24}, "interband_ε2": {"0.5 eV": 24, "0.75 eV": 25, "1 eV": 15, "1.25 eV": 8.4, "1.5 eV": 11, "2 eV": 7.6, "3 eV": 6.1, "5 eV": 8.0}, "colour_CIELAB": {"L*": 60, "a*": 9, "b*": 4, "C*": 10}, "sunlight_absorbed_by_an_opaque_piece_percent": 59, "daylight_through_a_10_nm_film_percent": 55, "width_of_hyperbolic_range_eV": 0.0, "absorption_of_a_small_sphere_in_water_um2_per_um3": {"400 to 700 nm": 17, "700 to 1350 nm": 8.6}, "mean_interband_ε2_from_800_to_2500_nm": 16}, "structure": {"cell": {"a": 7.352, "b": 4.282, "c": 8.509, "beta": 106.61}, "sites": [["La", "2m", 0.2617, 0, 0.8123], ["La", "2n", 0.2255, 0.5, 0.1878], ["Ir", "1a", 0, 0, 0], ["Pt", "1e", 0.5, 0.5, 0], ["I", "1f", 0, 0.5, 0.5], ["I", "1g", 0.5, 0, 0.5]], "relaxed_in": "r²SCAN+rVV10", "starting_structure": "a calculated one from the Alexandria database"}, "ground_state": {"method": "r²SCAN+rVV10", "program": "dft", "energy_above_hull_meV_per_atom": 0, "magnetic_order": "none"}, "notes_on_the_results": {"notes": ["The free electrons' plasma energy is 2.49 eV (3.2 along b, 2.7 along a and 1.2 perpendicular to the ab plane). The plasmon is given for light polarised in the direction in which the crystal conducts best. That polarisation's ε₁ first rises through zero at 1.33 eV, but with an ε₂ of 9.9 that is too damped to count as a plasmon. The lowest zero that is sharp, or has little loss, is the plasmon at 9.87 eV.", "Up to 8 eV, the mean ε₂ of the transitions between bands has local peaks of 13 at 1.7 eV, 10 at 4.0 eV and 7.6 at 6.8 eV. For light polarised in the direction in which the crystal conducts best, the ε₂ of the transitions between bands is already over 1 at 0.3 eV, the lowest energy that is looked at, so no onset is given. A clear window, in which it stays under 1 just above the plasmon, is looked for only where the plasmon lies under 5 eV.", "At 633 nm, by axis, ε is −0.45 + 6.6i at 5° from a, −0.38 + 6.4i along b and 2.5 + 12i nearly perpendicular to the ab plane. Depending on the polarisation, the reflectance runs from 36 to 42%, a contrast of 6 points.", "Between 0.5 and 5 eV, a small sphere of it in water absorbs with its most prominent peak at 2.00 eV, where its cross-section for each volume is 23 μm² per μm³ and ε is 0.00 + 6.1i for the polarisation that absorbs most. By 5 eV that cross-section has risen further, to 52. The sphere's plasmon needs ε₁ near −3.5 and a small ε₂.", "From 0.34 eV to 2.00 eV, ε₁ is negative for one polarisation and positive for another, and that is the widest of several such stretches. But to count as hyperbolic it has to be larger in size than ε₂ in both, and no such range is 0.05 eV wide. Within that stretch it comes nearest at 1.04 eV, where ε is −13 + 14i along b and 14 + 4.6i perpendicular to the ab plane."]}, "run_times": {"this_property": ["r²SCAN+rVV10 single point with independent-particle optics (8 atoms, 240 k-points, 120-point k-mesh for the optics, 185 bands, k·p interpolation between the k-points): 51 s on 16 vCPUs (Intel Xeon)."]}}